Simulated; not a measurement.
{"formula": "Zr4ZnC2Sb", "space_group": "P-6m2", "property": "relaxed structure and formation energy", "method": {"name": "r²SCAN", "program": "dft", "known_error": "On alloys and other crystals with few anions or none in our tests, it missed measured formation enthalpies by 0.05 eV per atom and volumes by 1.5% on average. Its competing phases and elements may have used any of our builds. Put on one zero, their energies agreed within 0.13 meV per atom in nine of ten, but about one magnetic run in fifty ended in another state."}, "notes": ["A learned potential took the relaxation's first steps, and DFT finished it. No distortion of lower symmetry was looked for, except any that an order of spins or orbitals brings, so the crystal may be unstable against one.", "The values with spin–orbit coupling rest on a further run, with no atom moved. All the others leave it out.", "The hull is built from a list of measured and predicted phases of these elements, in the same method. Most of those were relaxed by a learned potential and then loosely by DFT, which in a few left the potential's cell as it was.", "In our tests the cohesive energies of 22 transition metals missed by 0.4 eV per atom on average, and a compound carries its elements' errors in proportion.", "The states at the Fermi level are averaged over about 0.1 eV.", "A label such as Zr1 counts that element's sites, in the structure's order.", "Our list of phases has no other structure of this formula, so none was compared."], "values": {"formation_energy_eV_per_atom": -0.738, "energy_above_hull_meV_per_atom": 116, "cohesive_energy_eV_per_atom": 5.99, "band_gap_eV": 0.0, "states_at_fermi_level_per_eV_per_atom": 0.51, "unenhanced_sommerfeld_coefficient_mJ_per_K2_per_mol_of_atoms": 1.21, "density_g_per_cm3": 6.83, "volume_Å3_per_atom": 17.5, "magnetic_order": "none", "formation_energy_with_spin_orbit_eV_per_atom": -0.739, "band_gap_with_spin_orbit_eV": 0.0, "states_at_fermi_level_with_spin_orbit_per_eV_per_atom": 0.51, "dimensions_of_bonding": 3, "is_polar": false, "nearest_neighbours_Å": {"Zr–C": 2.32, "Zr–Zn": 2.98, "Zr–Sb": 3.03}, "neighbours": {"Zr1": "3 C at 2.32 Å, 3 Sb at 3.03 Å and 9 Zr (3 at 3.17 and 6 at 3.38 Å)", "Zr2": "3 C at 2.32 Å, 3 Zn at 2.98 Å and 9 Zr (3 at 3.17 and 6 at 3.38 Å)", "Zn": "6 Zr at 2.98 Å", "C": "6 Zr at 2.32 Å [CZr₆ octahedron, angles 86 to 94°]", "Sb": "6 Zr at 3.03 Å and 6 Sb at 3.38 Å [anticuboctahedron]"}, "shortest_distances_of_other_pairs_Å": {"Zn–Zn": 3.38}, "lowest_mixture_of_other_formulas": [{"formula": "Zr10C9", "space_group": "C2/c", "share_of_atoms": 0.448, "formation_energy_eV_per_atom": -0.987, "structure_is_from": "the Materials Project"}, {"formula": "Zr5ZnSb3", "space_group": "P6_3/mcm", "share_of_atoms": 0.375, "formation_energy_eV_per_atom": -0.812, "structure_is_from": "the Materials Project"}, {"formula": "Zr6Zn23C", "space_group": "Fm-3m", "share_of_atoms": 0.109, "formation_energy_eV_per_atom": -0.362, "structure_is_by_analogy": true}, {"formula": "ZrC", "space_group": "Fm-3m", "share_of_atoms": 0.069, "formation_energy_eV_per_atom": -1.003, "structure_is_from": "the Materials Project"}], "energy_above_that_mixture_meV_per_atom": 116}, "structure": {"cell": {"a": 3.379, "c": 14.155}, "sites": [["Zr", "2g", 0, 0, 0.3358], ["Zr", "2h", "1/3", "2/3", 0.1592], ["Zn", "1a", 0, 0, 0], ["C", "2i", "2/3", "1/3", 0.2474], ["Sb", "1d", "1/3", "2/3", 0.5]], "relaxed_in": "r²SCAN", "before_relaxation": {"source": "a calculated one from the Open Quantum Materials Database", "space_group": "P-6m2", "cell": {"a": 3.38, "c": 14.265}, "sites": [["Zr", "2g", 0, 0, 0.3353], ["Zr", "2h", "1/3", "2/3", 0.1594], ["Zn", "1a", 0, 0, 0], ["C", "2i", "2/3", "1/3", 0.2466], ["Sb", "1d", "1/3", "2/3", 0.5]]}}, "notes_on_the_results": {"notes": ["Through its 3 C, each Zr shares edges with 3 Zr, and corners with 9 Zr (Zr–C–Zr 94 to 180°). That count leaves out Zn and Sb.", "The formation energy is relative to ω-Zr (lower in r²SCAN than its usual form), hcp Zn, graphite and rhombohedral Sb.", "No lower state came from starting with parallel or opposed spins."]}, "run_times": {"relaxation_and_ground_state": ["The learned potential PET-MAD, first guess at the structure, which DFT may not use (8 atoms): 15 s on 4 vCPUs (AMD EPYC).", "r²SCAN single point, 10 runs (8 atoms): from 8 s (363 k-points, light settings) to 34 s (98 k-points, spin-polarised) on 4 vCPUs, summing to 3.0 min.", "r²SCAN single point, 3 runs (16 atoms, spin-polarised, light settings): from 23 s (242 k-points) to 32 s (288 k-points) on 16 vCPUs (Intel Xeon), summing to 85 s.", "r²SCAN relaxation (8 atoms, 363 k-points, 5 steps): 20 s on 4 vCPUs (Intel Xeon).", "r²SCAN single point with band energies (8 atoms, 432 k-points, bands at 144 k-points): 36 s on 4 vCPUs (Intel Xeon).", "r²SCAN single point with density of states (8 atoms, 162 k-points, 1,296-point k-mesh for the density of states): 26 s on 4 vCPUs (Intel Xeon).", "r²SCAN+SOC single point with density of states (8 atoms, 162 k-points, 1,296-point k-mesh for the density of states): 28 s on 16 vCPUs (Intel Xeon).", "Together these used 49 vCPU-minutes."]}}